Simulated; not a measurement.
{"formula": "SbP2O6F2", "space_group": "P-3", "property": "magnetic ground state among collinear orders", "method": {"name": "r²SCAN+rVV10", "program": "dft", "known_error": "On insulators without a U in our tests, it told rightly whether a magnet has a net moment or is an antiferromagnet in 124 of 135, missed measured ordered moments by 0.4 μB on average, and gave an order to 9 of 22 that really have none. Its competing phases and elements may have used any of our builds. Put on one zero, their energies agreed within 0.13 meV per atom in nine of ten, but about one magnetic run in fifty ended in another state."}, "notes": ["The moments are spins alone, and a site's is that within a sphere whose radius is about 0.4 of its atom's shortest bond.", "The values with spin–orbit coupling rest on a further run, with no atom moved and the spins started along c. All the others leave it out."], "caution": "Some of these results are doubtful; see the notes after them.", "values": {"magnetic_order": "antiferromagnetic", "kind_of_order_is_decided_in_this_method": true, "net_moment_μB_per_formula_unit": 0.0, "site_moments_μB": {"Sb": [0.19, -0.19], "O": [0.08, -0.08]}, "with_spin_orbit": {"sizes_of_spin_moments_μB": {"Sb": 0.19}}, "without_it_on_the_same_k_points": {"sizes_of_spin_moments_μB": {"Sb": 0.19}}, "list_of_orders": [{"order": "the ground state's order (spins opposed in none of the Sb–Sb pairs at 5.05 Å and all at 6.80 Å)", "energy_meV_per_magnetic_atom": -1.7}, {"order": "parallel spins", "energy_meV_per_magnetic_atom": 0}, {"order": "spins opposed in 2/3 of the Sb–Sb pairs at 5.05 Å and all at 6.80 Å", "energy_meV_per_magnetic_atom": 2.8}, {"order": "spins opposed in 2/3 of the Sb–Sb pairs at 5.05 Å and half at 6.80 Å", "energy_meV_per_magnetic_atom": 3.1}]}, "structure": {"cell": {"a": 5.049, "c": 6.805}, "sites": [["Sb", "1a", 0, 0, 0], ["P", "2d", "1/3", "2/3", 0.2423], ["O", "6g", 0.0575, 0.3637, 0.1823], ["F", "2d", "1/3", "2/3", 0.4689]], "relaxed_in": "r²SCAN+rVV10", "starting_structure": "a calculated one from the Alexandria database"}, "ground_state": {"method": "r²SCAN+rVV10", "program": "dft", "energy_above_hull_meV_per_atom": 51}, "notes_on_the_results": {"notes": ["By their coarse meshes of k-points, the list's energies can be several meV off.", "Spins are parallel out to 5.05 Å, and opposed in all of the Sb–Sb pairs at 6.80 Å and in all at 8.47 Å. The spins form alternating (001) layers, 6.8 Å apart.", "This is the lowest state found from six collinear starts. The list's distances and energies, per Sb, are from rougher runs with fewer k-points, on the structure relaxed from parallel spins. With the full k-points, and relaxed only where that promised a gain, this state lies 1.7 meV per Sb below parallel spins. Relaxing this order promised next to no gain, so its structure is the one to which the parallel start relaxed. The list leaves out further states, from +3.4 up.", "Where a spin is spread over several atoms, as here, the gap in r²SCAN+rVV10 was typically about half of HSE06's in our tests.", "By the formula's charges, its Sb has a partly filled s shell, so in the real crystal those ions may split into two valences, and have no moments. In our tests the lowest forms of BaBiO₃, SrBiO₃ and BiO₂ had two Bi sites and no moments."]}}